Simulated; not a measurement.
{"formula": "Sr2Zn2O2SeS", "space_group": "P3m1", "property": "point defect", "of": {"defect": "S vacancy"}, "method": {"name": "DD-RSH-CAM supercell at one k-point, with the atoms held where r²SCAN left them after a search in PBEsol, and corrected for its size", "program": "VASP 6.6.1, with our DFT code for the band gap and the permittivities, and pydefect 0.10.1 for the correction", "known_error": "Seven anion vacancies' levels were 0.2 eV from measured ones on average."}, "notes": ["Charges from +2 to −2 were calculated, in a supercell of 56 atoms whose images lie 10.5 Å apart. There, at one mean-value k-point, away from Γ, VASP relaxed 13 defect structures with PBEsol, and then, with r²SCAN, the best at each charge that the defect held. A relaxation stops, often at its first step in the second functional, once it is predicted to gain under 4 meV more in the first or 8 meV in the second, and that gain is counted. One that runs out of steps may have up to 50 meV left. The size correction (after Kumagai and Oba) uses a static permittivity of 9.2 to 10.9 by axis.", "In our tests on nine oxides of Zn, Cd or main-group metals, DD-RSH-CAM's gap was always wider than the measured one, by 0.7 eV on average. So this gap may be too wide, and levels may lie nearer one edge or both than is given.", "The remaining notes are on the crystal's structure and ground state.", "The gap in r²SCAN is typically 20 to 30% too narrow, by our tests."], "values": {"host_band_gap_eV": 3.99, "stable_charges": [2, 0, -1], "further_charges_may_be_stable": true, "transition_levels": [{"charges": "+2/0", "above_valence_band_eV": 2.26, "below_conduction_band_eV": 1.74}, {"charges": "0/-1", "above_valence_band_eV": 3.51, "below_conduction_band_eV": 0.49}]}, "structure": {"cell": {"a": 3.968, "c": 11.684}, "sites": [["Sr", "1a", 0, 0, 0], ["Sr", "1b", "1/3", "2/3", 0.4887], ["Zn", "1c", "2/3", "1/3", 0.2643], ["Zn", "1c", "2/3", "1/3", 0.7754], ["O", "1c", "2/3", "1/3", 0.4257], ["O", "1c", "2/3", "1/3", 0.9369], ["Se", "1a", 0, 0, 0.6931], ["S", "1b", "1/3", "2/3", 0.1945]], "relaxed_in": "r²SCAN", "starting_structure": "a calculated one from the Open Quantum Materials Database"}, "ground_state": {"method": "r²SCAN", "program": "our DFT code", "energy_above_hull_meV_per_atom": 3, "magnetic_order": "none"}, "notes_on_the_results": {"notes": ["VASP then ran DD-RSH-CAM on five of the defect's structures and on the perfect cell, with the atoms held. Those are the states that were stable in r²SCAN or might become so, and the hybrid hasn't tested any other charge. The valence-band top is the perfect cell's highest level, moved by r²SCAN's step from its k-point to the true top, and the gap of 4.0 eV is DD-RSH-CAM's by our DFT code. DD-RSH-CAM's share of exact exchange falls from 100% at short range to 22% at long range, which is the inverse of the crystal's electronic permittivity, and is half way between at 0.4 Å.", "As the Fermi level rises through the gap, the defect's charge goes from +2 to 0, then −1. (+2/0) lies 2.26 eV above the valence-band top and 1.74 eV below the conduction-band bottom. It takes more than one electron at once, but there the charge +1 lies 0.02 eV higher, so near that a negative U isn't shown. (0/−1) lies 3.51 eV above the valence-band top and 0.49 eV below the conduction-band bottom.", "Counting from the valence-band top, the study from r²SCAN's energies, in HSE06's gap of 3.1 eV, has (+2/0) at 1.53 eV; (0/−1) at 2.77 eV; (−1/−2) at 3.01 eV. That puts (+2/0) 1.57 eV, (0/−1) 0.33 eV and (−1/−2) 0.09 eV below HSE06's conduction-band bottom.", "At a charge of +2, its 3 nearest Zn (at first 2.43 Å away) move about 0.6 Å outwards. At a charge of 0, its 3 nearest Zn (at first 2.43 Å away) move by up to 0.5 Å outwards and 0.5 Å inwards. At a charge of −1, with one unpaired electron and 38% of the atoms' spin on one Zn, its 3 nearest Zn (at first 2.43 Å away) move by 0.3 to 0.5 Å inwards."]}, "run_times": {"this_property": ["Our DFT code, r²SCAN DFPT permittivity and Born charges with their ground state (8 atoms, 144 k-points, further k-points of its own for the field's response): 23 s on 16 vCPUs (AMD EPYC).", "Our DFT code, RPA@r²SCAN dielectric matrix at one q-point with its ground state (8 atoms, 4 k-points, 665 empty bands, 150 eV screening cutoff): 10 s on 16 vCPUs (AMD EPYC).", "Our DFT code, DD-RSH-CAM single point (8 atoms, 72 k-points): 36 s on 16 vCPUs (AMD EPYC).", "Our DFT code, r²SCAN single point (8 atoms, 72 k-points): 7 s on 4 vCPUs (AMD EPYC).", "Our DFT code, HSE06 single point (8 atoms, 72 k-points): 36 s on 16 vCPUs (AMD EPYC).", "Our DFT code, r²SCAN single point with band energies (8 atoms, 144 k-points, bands at 4 k-points): 7 s on 4 vCPUs (AMD EPYC).", "Our DFT code, r²SCAN DFPT Γ-point phonons, permittivity and Born charges with their ground state (8 atoms, 144 k-points, further k-points of its own for the field's response): 40 s on 16 vCPUs (AMD EPYC).", "pydefect, finite-size charge corrections, 18 runs: 2 to 3 s each on 4 vCPUs, summing to 41 s.", "Its runs, timed or not, include those on the perfect crystal, and the semilocal search for the defect's structures."]}}